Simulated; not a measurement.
{"material": "amorphous Sb₄₅Ge₁₈S₃₁Se₆", "family": "infrared chalcogenide glasses", "design": {"base": "Sb", "second": "S", "second_percent": 31, "third": "Ge", "third_percent": 18, "fourth": "Se", "fourth_percent": 6}, "nominal_atomic_percent": {"Ge": 18.0, "S": 31.0, "Sb": 45.0, "Se": 6.0}, "method": "One cell of this glass, which learned potentials quenched from the melt and DFT then relaxed. One cell's values scatter about the glass's. The melts were cooled under a load, which was chosen to bring six trial glasses near their measured densities. So fast a quench leaves more disorder than a real glass has, and the composition may really crystallise or unmix. VASP then calculated the cells in r²SCAN+rVV10 at one k-point, without spin. A cell counts as relaxed if no force is over 0.15 eV/Å. A learned potential proposes how the ions follow a strain or a field, and directions in which it slides are pinned. That can leave one cell's modulus a fifth too high. The moduli are Voigt's averages, an upper bound. Neighbours are counted within 0.4 Å of the sum of their covalent radii but not across four-membered rings, and their means are over the atoms. The mean bond length averages each kind of bond's median. The formation energy is from the elements' crystals and molecules, whose runs had their own cutoff and k-meshes, with no correction. The electrons' responses are plain r²SCAN's. The spectrum is of independent electrons on a finer mesh, with the empty bands raised by HSE06's shift. Tauc's line is fitted where α is 100,000 to 400,000 per cm. The index is at 1550 nm, from that spectrum alone. The index leaves out the defects' absorption, below the Tauc gap or under 0.25 eV in r²SCAN. A nearly gapless cell's index can be a fifth from the others'.", "check_against_measurements": {"summary": "Against measurements on chalcogenide films and glasses, this method's mean error, and its root-mean-square error in a change, were: density 3% low and 4% (32 cases, and 1 with no value); Young's modulus 14% low and 20% (32 cases); index 7% high and 11% (18 cases); dielectric constant κ 4% high and 24% (8 cases, and 2 with no value); Tauc gap 22% low and 29% (27 cases). Over amorphous materials of all sorts, they were 1% high and 2% for 50 bond lengths, and 1% high and 13% for 53 coordination numbers. Between like materials the Tauc gap did no better than predicting no change. There were too few cases to judge dielectric constant κ. No formation energy or thermal conductivity was compared.", "properties": {"density": {"bar": "met", "least_change_taken_as_resolved": "10%"}, "Young's modulus": {"bar": "missed, with an error in a change of 20%, against a bar of 13% and 44% for predicting no change", "least_change_taken_as_resolved": "22%"}, "refractive index": {"bar": "missed, with an error in a change of 11%, against a bar of 3.5% and 22% for predicting no change", "least_change_taken_as_resolved": "13%"}, "mean bond length": {"bar": "missed, with an error in a change of 2.7% among films, against a bar of 2% and 22% for predicting no change", "least_change_taken_as_resolved": "4%"}, "mean coordination number": {"bar": "missed, with an error in a change of 13% (15% among films), against a bar of 10% and 69% for predicting no change", "least_change_taken_as_resolved": "17%"}}, "failed": {"Tauc gap, between like materials": "an error in a change of 29%, against a bar of 9% and 24% for predicting no change"}}, "atoms_in_the_cell": {"Ge": 18, "S": 32, "Sb": 46, "Se": 6}, "density_g_per_cm3": 4.857, "youngs_modulus_gpa": 28.363, "mean_coordination": 2.863, "mean_bond_length_angstrom": 2.619, "formation_energy_ev_per_atom": -0.072, "bulk_modulus_gpa": 21.717, "shear_modulus_gpa": 11.059, "failures": [], "structure_from_the_learned_potential": {"cubic_cell_side_angstrom": 14.165, "positions_angstrom": {"Ge": [[6.873, 10.591, 6.267], [5.113, 3.58, 5.26], [9.514, 5.618, 7.956], [2.296, 8.076, 8.551], [11.316, 9.705, 4.487], [1.384, 10.855, 11.891], [0.59, 6.092, 5.954], [4.677, 11.718, 6.284], [13.089, 0.765, 8.604], [7.407, 3.153, 7.94], [1.516, 0.926, 9.119], [6.343, 6.846, 7.098], [9.364, 12.467, 10.498], [12.689, 13.128, 11.48], [2.631, 8.469, 0.412], [1.991, 11.641, 8.476], [13.95, 0.419, 1.369], [3.668, 4.53, 7.174]], "S": [[11.301, 2.12, 3.859], [3.216, 1.383, 7.675], [1.401, 4.362, 7.123], [1.206, 12.531, 6.63], [13.779, 0.801, 12.068], [13.012, 6.271, 0.795], [1.682, 9.326, 2.181], [12.658, 8.134, 3.725], [8.667, 0.005, 2.814], [8.444, 12.036, 5.542], [13.346, 11.325, 12.598], [5.987, 1.489, 5.484], [0.536, 13.907, 3.378], [3.834, 11.091, 4.256], [12.284, 11.195, 5.817], [1.04, 8.511, 12.954], [12.786, 12.777, 9.271], [2.341, 13.15, 10.088], [12.635, 0.355, 6.441], [9.898, 3.216, 7.622], [6.953, 4.774, 6.033], [10.395, 10.78, 2.771], [2.989, 6.222, 0.515], [0.833, 8.22, 6.709], [7.257, 10.537, 8.538], [3.768, 10.385, 7.927], [12.554, 5.869, 6.496], [10.925, 6.287, 9.654], [10.582, 13.695, 11.997], [5.036, 7.737, 3.159], [12.687, 3.992, 12.198], [4.035, 6.725, 6.648]], "Sb": [[2.711, 2.235, 14.095], [1.694, 6.065, 12.423], [9.348, 7.48, 1.513], [12.542, 7.645, 8.219], [4.326, 3.974, 9.772], [11.848, 4.36, 2.533], [4.107, 6.676, 10.948], [2.881, 8.29, 4.153], [7.174, 12.163, 12.055], [0.284, 3.045, 1.415], [8.1, 3.113, 11.367], [10.969, 13.323, 3.359], [5.519, 9.988, 11.174], [9.709, 5.892, 3.876], [11.995, 6.29, 12.658], [12.072, 8.535, 1.34], [1.228, 2.058, 3.974], [9.045, 14.146, 8.467], [5.547, 6.342, 13.484], [4.804, 9.895, 13.968], [10.162, 11.213, 7.123], [3.136, 13.914, 5.839], [4.441, 1.509, 2.166], [1.371, 13.833, 13.535], [6.927, 9.802, 1.811], [13.578, 4.119, 9.853], [6.734, 1.107, 9.814], [5.124, 14.066, 12.717], [5.549, 3.502, 12.773], [10.727, 1.963, 9.684], [9.765, 9.332, 12.968], [8.661, 8.542, 9.143], [8.507, 1.614, 4.699], [8.65, 11.573, 0.237], [10.024, 3.101, 0.689], [3.934, 12.478, 0.73], [7.092, 8.265, 4.809], [5.12, 4.264, 2.667], [5.718, 12.22, 3.031], [12.952, 2.609, 5.593], [1.869, 2.915, 10.878], [7.521, 7.989, 11.77], [10.732, 10.158, 10.377], [8.09, 3.784, 2.78], [9.352, 5.543, 13.531], [6.699, 1.492, 0.352]], "Se": [[0.671, 9.984, 9.564], [11.754, 13.743, 0.952], [1.48, 5.925, 3.795], [9.852, 8.692, 6.156], [7.581, 5.072, 9.579], [0.281, 6.638, 9.868]]}}, "structure_relaxed_by_dft": {"cubic_cell_side_angstrom": 14.219, "positions_angstrom": {"Ge": [[7.035, 10.6, 6.346], [5.14, 3.61, 5.226], [9.581, 5.56, 7.872], [2.139, 8.079, 8.715], [11.419, 9.821, 4.519], [1.295, 10.8, 12.041], [0.613, 6.151, 5.987], [4.823, 11.821, 6.358], [13.147, 0.964, 8.796], [7.627, 2.981, 7.866], [1.754, 0.811, 9.269], [6.412, 6.881, 6.915], [9.398, 12.478, 10.627], [12.716, 13.197, 11.575], [2.515, 8.489, 0.276], [2.184, 11.698, 8.634], [13.862, 0.457, 1.576], [3.759, 4.571, 7.16]], "S": [[11.344, 2.223, 3.936], [3.481, 1.383, 7.822], [1.471, 4.446, 7.184], [1.246, 12.769, 6.94], [13.888, 0.741, 12.25], [13.225, 6.278, 0.706], [1.668, 9.27, 2.146], [12.777, 8.24, 3.764], [8.624, 0.059, 2.814], [8.577, 12.166, 5.595], [13.234, 11.306, 12.619], [5.913, 1.464, 5.283], [0.458, 13.992, 3.553], [3.968, 11.039, 4.338], [12.368, 11.366, 5.813], [0.941, 8.56, 12.895], [12.887, 12.946, 9.373], [2.737, 13.087, 10.264], [12.586, 0.445, 6.629], [10.134, 3.261, 7.585], [7.025, 4.672, 6.069], [10.439, 10.865, 2.806], [2.996, 6.24, 0.372], [0.881, 8.268, 6.696], [7.458, 10.738, 8.659], [3.836, 10.399, 7.874], [12.639, 5.881, 6.47], [10.939, 6.37, 9.578], [10.609, 13.83, 12.052], [4.949, 7.552, 2.938], [12.78, 3.961, 12.093], [4.107, 6.752, 6.561]], "Sb": [[2.793, 1.96, 14.038], [1.798, 5.836, 12.355], [9.554, 7.574, 1.428], [12.533, 7.718, 8.143], [4.415, 3.965, 9.823], [11.931, 4.349, 2.595], [4.173, 6.675, 10.899], [2.888, 8.214, 4.124], [7.167, 12.45, 12.126], [0.168, 3.091, 1.57], [8.175, 3.031, 11.434], [10.864, 13.318, 3.471], [5.583, 10.253, 11.137], [9.176, 6.217, 3.967], [12.111, 6.257, 12.657], [12.345, 8.532, 1.333], [1.176, 2.092, 4.101], [8.834, 14.129, 8.603], [5.597, 6.406, 13.484], [4.632, 10.045, 13.848], [10.277, 11.371, 7.188], [3.178, 13.994, 5.988], [4.482, 1.423, 2.144], [1.191, 13.754, 13.859], [6.825, 9.651, 1.499], [13.76, 4.142, 9.763], [6.577, 1.071, 10.095], [4.811, 0.016, 12.857], [5.554, 3.587, 12.797], [10.581, 1.878, 9.712], [9.826, 9.378, 13.028], [8.687, 8.616, 9.182], [8.412, 1.655, 4.69], [8.614, 11.564, 0.19], [10.088, 3.128, 0.755], [3.887, 12.5, 0.9], [6.962, 8.133, 4.474], [5.148, 4.211, 2.555], [5.825, 12.007, 2.984], [12.941, 2.653, 5.726], [1.953, 3.053, 11.002], [7.484, 8.177, 11.798], [10.819, 10.196, 10.424], [8.054, 3.838, 2.768], [9.459, 5.558, 13.612], [6.687, 1.463, 0.248]], "Se": [[0.711, 10.069, 9.579], [11.714, 13.765, 1.076], [1.418, 5.9, 3.788], [9.939, 8.782, 6.132], [7.682, 4.918, 9.519], [0.115, 6.8, 9.941]]}}, "run_times": ["melt and quench on a learned NEP in LAMMPS, and an anneal on PET-MAD-S 1.6, 6 runs (98 to 102 atoms): 1,032 to 1,247 s each on 4 vCPUs (AMD EPYC).", "r²SCAN+rVV10 relaxation in VASP, 6 runs (98 to 102 atoms): 370 to 1,856 s each on 16 vCPUs (AMD EPYC, Intel Xeon).", "r²SCAN response to a field in VASP, 3 runs (98 to 102 atoms): 1,560 to 8,437 s each on 16 vCPUs (AMD EPYC, Intel Xeon).", "r²SCAN+rVV10 force constants in VASP, 3 runs (98 to 102 atoms): 547 to 672 s each on 16 vCPUs (AMD EPYC, Intel Xeon).", "r²SCAN+rVV10 elastic constants in VASP, 6 runs (98 to 102 atoms): 800 to 1,206 s each on 16 vCPUs (AMD EPYC, Intel Xeon).", "HSE06 levels in VASP, 4 runs (98 to 102 atoms): 152 to 298 s each on 16 vCPUs (AMD EPYC, Intel Xeon).", "r²SCAN optical spectrum in VASP, 4 runs (98 to 102 atoms): 427 to 944 s each on 16 vCPUs (AMD EPYC).", "r²SCAN response to a field in VASP, with no result: 3,586 s on 16 vCPUs (Intel Xeon)."]}